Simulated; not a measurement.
{"formula": "HoAu2", "space_group": "I4/mmm", "property": "relaxed structure and ground state", "method": {"name": "BLYP", "program": "our DFT code", "in_general": "The crystal is relaxed with density functional theory in our DFT code, a plane-wave PAW code, using BLYP, a GGA functional, with spin. DFT starts from a learned potential's guess (PET-MAD or PET-OMat) where that lies near the starting structure, and from the starting structure too where the guess goes far. A few collinear magnetic orders are tried wherever a moment survives, and the relaxation keeps the starting symmetry unless such an order lowers it. All this is at 0 K, for perfectly ordered crystals, without zero-point energy, spin–orbit coupling, a Hubbard U or long-range dispersion forces.", "caveats": ["Holding 4f in the core can leave false steps in formation energy against La and Lu, which keep it in the valence. We haven't measured them in BLYP. A frozen 4f shell overstates the lanthanides' contraction. In our r²SCAN tests against measured cells, insulators' volumes were typically 2% too large with Pr or Nd and 1 to 2% too small with Dy to Tm, against 0.5% too large with Y, La or Lu.", "Our PAW files hold the 4f electrons of Ho in the core, as those of a trivalent ion, so its 4f moments and levels are left out unless a method treats that shell by name."]}, "notes": ["Ho is calculated as trivalent, with its 4f electrons held in the core, so their moment and levels are left out. Its PAW file is pslibrary's, regenerated by Quantum ESPRESSO 7.5's atomic code with an added f projector that was set by agreement with VASP.", "Holding 4f in the core can leave false steps in formation energy against La and Lu, which keep it in the valence. We haven't measured them in BLYP. A frozen 4f shell overstates the lanthanides' contraction. In our r²SCAN tests against measured cells, insulators' volumes were typically 2% too large with Pr or Nd and 1 to 2% too small with Dy to Tm, against 0.5% too large with Y, La or Lu."], "structure": {"cell": {"a": 3.829, "c": 9.151}, "sites": [["Ho", "2a", 0, 0, 0], ["Au", "4e", 0, 0, 0.3376]], "relaxed_in": "BLYP", "starting_structure": "a measured one from the Crystallography Open Database", "before_relaxation": {"space_group": "I4/mmm", "cell": {"a": 3.677, "c": 8.94}, "sites": [["Ho", "2a", 0, 0, 0], ["Au", "4e", 0, 0, 0.333]]}}, "values": {"volume_Å3_per_atom": 22.36, "density_g_per_cm3": 13.84, "formation_energy_eV_per_atom": -0.971, "band_gap_eV": 0.0, "magnetic_order_without_4f_moments": "none"}, "measured": ["Measured at an unlisted temperature: a = 3.677 Å and c = 8.940 Å (Atoji, The Journal of Chemical Physics, 1972; COD 1510419). The relaxed volume is 11.0% larger. In the measured cell, the relaxed fractional coordinates put every atom within 0.05 Å of its measured place."], "notes_on_the_results": {"notes": ["Relaxed HoAu₂: space group I4/mmm, 3 atoms in the primitive cell, 22.36 Å³ per atom, 13.84 g/cm³", "Neighbours: Ho has 10 Au at 3.09 Å. Au has 5 Au (1 at 2.97 and 4 at 3.15 Å) and 5 Ho at 3.09 Å. The shortest Ho–Ho distance is 3.83 Å.", "Formation energy: −0.971 eV per atom, from hcp Ho (space group P6_3/mmc) and fcc Au (space group Fm-3m).", "Magnetism: no moments. No lower state came from starting with parallel spins. Ho's 4f moment is left out, since its 4f electrons are held in the core.", "Band gap (BLYP): none, so it is a metal. The density of states at the Fermi level, averaged over about 0.1 eV, is 0.39 per eV per atom."]}, "run_times": {"this_calculation": ["Our DFT code, BLYP single point, 4 runs (3 atoms): from 1 s (512 k-points, light settings) to 3 s (512 k-points, spin-polarised, light settings) on 4 vCPUs (AMD EPYC), summing to 8 s.", "Our DFT code, BLYP relaxation, 2 runs (3 atoms): 10 s (600 k-points, 8 steps) and 22 s (3,200 k-points, 5 steps) on 4 vCPUs (AMD EPYC).", "Our DFT code, BLYP single point with band energies (3 atoms, 600 k-points, bands at 284 k-points): 4 s on 4 vCPUs (AMD EPYC).", "Together these used 2.9 vCPU-minutes."]}}